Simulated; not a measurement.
{"formula": "NiPd2I6", "space_group": "C2/m", "property": "Bader charges", "method": {"name": "r²SCAN+U+rVV10 (U = 2.4 eV on Ni), with Bader's analysis of the density", "program": "our DFT code", "known_error": "In our tests on over 100 crystals, our DFT code's and VASP's mean charges of an element differed by 0.01 e in the median, and by about 0.3 e at most, in perchlorates, where our DFT code's match a calculation with all the electrons."}, "notes": ["Sites are numbered by element in the order of the structure's list, and are given only where an element's atoms differ by 0.05 e or more.", "A Bader charge is not an oxidation state: in a salt it's usually smaller, and in an alloy it also counts how the atoms share the space.", "Our own script averages the atoms' charges, and gives any maximum of the density on a bond between two like atoms of a non-metal or metalloid to those atoms.", "Electrons between the atoms, as in an electride, count as an atom's unless the density has a maximum there.", "The values leave out spin–orbit coupling.", "The remaining notes are on the crystal's structure and ground state.", "r²SCAN+U+rVV10 can choose the wrong magnetic order, or give one to a crystal that really has none."], "caution": "The crystal's structure or ground state is in some doubt; see the notes after the results.", "structure": {"cell": {"a": 14.356, "b": 3.855, "c": 11.578, "beta": 114.18}, "sites": [["Ni", "2a", 0, 0, 0], ["Pd", "4i", 0.284, 0, 0.6757], ["I", "4i", 0.0804, 0, 0.2742], ["I", "4i", 0.3507, 0, 0.3702], ["I", "4i", 0.3709, 0, 0.0049]], "relaxed_in": "r²SCAN+U+rVV10 (U = 2.4 eV on Ni)", "starting_structure": "a calculated one from the Alexandria database"}, "values": {"mean_charges_e": {"Ni": 0.75, "Pd": 0.19, "I": -0.19}, "charges_of_unlike_sites_e": {"I1": -0.07, "I2": -0.1, "I3": -0.39}, "mean_basin_volumes_Å3": {"Ni": 12.6, "Pd": 20.8, "I": 39.7}}, "ground_state": {"method": "r²SCAN+U+rVV10", "program": "our DFT code", "energy_above_hull_meV_per_atom": 65, "magnetic_order": "antiferromagnetic"}, "notes_on_the_results": {"notes": ["The remaining notes are on the crystal's structure and ground state.", "The crystal's relaxation moved far from the starting structure.", "The crystal comes out as a metal with its U, which suits insulators: a U favours moments, and an order of charges or orbitals that would open a gap can be missed.", "Spin–orbit coupling takes the ground state's density of states at the Fermi level from 0.08 to 0.11 per eV per atom."]}, "run_times": {"this_property": ["Our DFT code, r²SCAN+U+rVV10 single point with Bader charges (18 atoms, 200 k-points, spin-polarised): 2.3 min on 16 vCPUs (Intel Xeon)."]}}